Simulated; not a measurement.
{"formula": "Y3MgN", "space_group": "Cmmm", "property": "electric field gradients and quadrupole couplings", "method": {"name": "r²SCAN", "program": "dft", "known_error": "In our tests on 74 crystals, 83 quadrupole couplings of various elements lay typically 10% from the measured ones, and within 25% four times in five, though small ones can be far off."}, "notes": ["The gradients are for atoms at rest. Vzz is the tensor's principal value of largest size. A coupling is the size of eQVzz/h, for the isotope's tabulated quadrupole moment Q (Stone, IAEA, INDC(NDS)-0833, 2021). A site's number counts its element's sites in the structure's order."], "caution": "Some of these results are doubtful; see the notes after them.", "structure": {"cell": {"a": 6.983, "b": 13.853, "c": 4.862}, "sites": [["Y", "4e", 0.25, 0.25, 0], ["Y", "4g", 0.2351, 0, 0], ["Y", "4j", 0, 0.1358, 0.5], ["Mg", "4j", 0, 0.3812, 0.5], ["N", "4i", 0, 0.1298, 0]], "relaxed_in": "r²SCAN", "starting_structure": "a calculated one from the Alexandria database"}, "values": {"sites": {"Y1": {"Vzz_1e21_V_per_m2": -14.0, "asymmetry": 0.17}, "Y2": {"Vzz_1e21_V_per_m2": 6.74, "asymmetry": 0.22}, "Y3": {"Vzz_1e21_V_per_m2": -12.9, "asymmetry": 0.11}, "Mg": {"Vzz_1e21_V_per_m2": 0.77, "asymmetry": 0.15, "isotope": "25Mg", "quadrupole_coupling_size_MHz": 3.73, "highest_NQR_line_MHz": 1.11}, "N": {"Vzz_1e21_V_per_m2": -0.36, "asymmetry": 0.12, "Vzz_axis": "along c (towards a neighbouring Y)", "isotope": "14N", "quadrupole_coupling_size_MHz": 0.176, "highest_NQR_line_MHz": 0.137}}}, "ground_state": {"method": "r²SCAN", "program": "dft", "energy_above_hull_meV_per_atom": 27, "magnetic_order": "none"}, "notes_on_the_results": {"notes": ["By Löwdin's projections, N's p orbital along the axis of Vzz holds 1.43 electrons, and the two across it 1.42 each on average. These counts move charge from anions to cations, so they compare only between sites with like neighbours, and to about 0.03 electron. In our tests an imbalance of under 0.2 electron followed the gradient poorly.", "At Y1, Y2, Y3 and Mg, a coarser mesh of k-points may change the gradient by up to a quarter, or by 0.04 × 10²¹ V/m² where it is small.", "The remaining notes are on the crystal's structure and ground state.", "Another structure of this formula, one from Alexandria in space group Pm-3m, lies 25 meV per atom below the crystal."]}, "run_times": {"this_property": ["r²SCAN single point with electric field gradients, 2 runs (10 atoms): 11 s (880 k-points) and 21 s (1,800 k-points) on 16 vCPUs (AMD EPYC).", "r²SCAN single point (10 atoms, 360 k-points): 25 s on 4 vCPUs (AMD EPYC).", "Together these used 10 vCPU-minutes."]}}